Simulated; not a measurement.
{"fragment": "CH3", "formula": "CH3", "covered_by": "dmap*, 6 in the cell, or 3.3 a nm²", "abbreviations": {"dmap": "1-dimethylamino-2-propoxide, C5H12NO"}, "face": "θ-CuAl₂(001)", "about": "Part of a network of reactions for the thermal atomic layer deposition of CuAl2 on itself. The slab was cut from the crystal at rev-vdW-DF2's lattice (a = 6.044, c = 4.870 Å), and is 7.1 Å thick, with its lowest 55% of atoms held and Al outermost. In rev-vdW-DF2 it had the lowest surface energy of 29 endings of 9 low-index faces that aren't polar, each in its smallest cell, at chemical potentials midway between those of the film's equilibria with its two neighbouring solids. In rev-vdW-DF2's tests of this slab with Cl, CO and an adatom, a finer k-mesh than the energies' moved an energy of adsorption by up to 0.07 eV (5.8%), a wider cell (where the site was the same) by 0.02 eV (1.8%), and more held layers by 0.10 eV (8.0%), where the percentages are of those energies' mean size. The film is taken to be this form of the crystal, though it may grow in another, or be amorphous.", "method": "Plane-wave PAW DFT in our DFT code. rev-vdW-DF2 made the structures and vibrations, from starts that learned potentials proposed, and r²SCAN+rVV10, optB88-vdW and RPBE are single points on those structures. optB88-vdW is close kin to rev-vdW-DF2, so their agreement shows little. RPBE has no dispersion, so it binds large fragments too weakly, to the slab and to each other. A star marks what is adsorbed. Energies are electronic, with no zero-point energy unless they say so. PET-MAD ran with D3 dispersion. The slab is Al80Cu30, with its lowest 60 atoms held, in a cell of 1.83 nm² by 27.5 Å, with a dipole correction. Its k-mesh is 2×2 shifted for structures and 3×3 for energies, which are extrapolated from a Gaussian smearing of 0.2 eV. Each energy had a search for lower electronic states. rev-vdW-DF2's also tested for a magnet, and the other methods have spin only where it found one. In a bond or a structure the slab's atoms are marked (s) and the layer's (l), and z is from the slab's highest atom under the layer alone. Atoms count as bonded within 1.22 times the sum of their covalent radii plus 0.1 Å, and hollows of different stacking aren't told apart. Wavenumbers are with the slab held still, so by the reduced mass the stretch of a bond to one of its atoms is too low, by up to about half where that atom is much the lighter. The layer is held still too, so the stretch of a heavy atom's bond to one of its light atoms can be several times too low. The layer's copies are spectators, and whatever the equation names is added to them. Every structure has that same count, which stay whole on the slab but are arranged anew, and its energy is taken against the layer alone, as its own search arranged it, which needn't be the lowest way. What is added can squeeze the spectators into the rest of a small cell, which can cost more than on a wide face at this coverage. Only a metal atom that is added, bare or in a complex, may bond to spectators, and not if one of its ligands is their like. Any other bond to one counts as another species, and so as another step. Whether such a layer would form, or last at a process's temperature, isn't tested here.", "the_layer_alone_in_rev-vdW-DF2": {"copies_by_their_bonds": {"O to 2 Al": 2, "N to 1 Al; O to 1 Al": 2, "O to 1 Al": 1, "N to 1 Al; O to 2 Al": 1}}, "known_errors": ["Against 9 binding energies of H, O and small molecules on Ru, Rh and Ir, derived from measurements, the mean absolute error was 0.33 eV (29% of the mean size) in rev-vdW-DF2, 0.49 (43%) in r²SCAN+rVV10, 0.33 (29%) in optB88-vdW and 0.29 (25%) in RPBE. In rev-vdW-DF2, all of them were too strong. RPBE's error is mostly that of NH₃ and two alkanes, which it binds too weakly or not at all. In rev-vdW-DF2, 7 differences between them of over 0.2 eV (0.61 on average) were 25% off, and 100% had the right sign. So rev-vdW-DF2 missed our pass mark (0.2 eV and 25%, with differences under 50% off and 85% right in sign). Trends between faces are barely tested. No measured case had a halogen, a precursor or a large ligand, or was on Mo or a compound.", "That check is of clean faces. Among spectators only two values were checked, water's binding among O on Ru and CO's barrier to burning among O on Rh (with 0.44 of a layer, against the measured 0.5), and the mean absolute error was 0.18 eV (20% of the mean size) in rev-vdW-DF2, 0.33 (37%) in r²SCAN+rVV10, 0.18 (21%) in optB88-vdW and 0.27 (30%) in RPBE. These are too few for a pass.", "A lower arrangement may exist. A fragment that is no step's reactant has seldom had such a start.", "Of 161 random states and tops on covered faces, a search twice as long from another seed found one lower by over 0.1 eV for 29 (18%), by 1.12 eV at most, and only a higher one for 25. It found one for 1 of the 2 that had none.", "In 14 random cases with no spin in the narrower cells, VASP's r²SCAN+rVV10 gave the saddles' heights over their two ends within 0.008 eV of this program's on average (1.0% of their mean size), and 0.04 eV at worst."], "search": "The learned potential PET-MAD relaxed 122 starts, and then 64 changes to the lowest. Some were set aside, as a spectator broke up (11 starts); one of the slab's atoms left its site (6 starts); it bonded to a spectator (1 start). Another learned potential relaxed the lowest again. DFT relaxed 4 of the proposed structures.", "reaction": "CH3(g) → CH3*", "its_energy_eV": {"covered": {"rev-vdW-DF2": -2.24, "r²SCAN+rVV10": -2.28, "optB88-vdW": -2.32, "RPBE": -2.21, "range": "0.11 eV, 5% of their mean size (0.08 eV without RPBE)", "signs": "agree"}, "clean": {"rev-vdW-DF2": -2.27, "r²SCAN+rVV10": -2.11, "optB88-vdW": -2.3, "RPBE": -1.95}}, "rise_from_the_clean_face_eV": {"r²SCAN+rVV10": -0.17, "optB88-vdW": -0.02, "RPBE": -0.26, "signs": "too near zero to tell"}, "in_rev-vdW-DF2": {"bonded": "C to 1 Al", "bonded_on_the_clean_face": "C to 1 Al", "bonds_to_the_slab_Å": {"C1–Al(s)": [2.01]}, "own_bonds_Å": {"C1–H2": 1.1, "C1–H3": 1.1, "C1–H4": 1.1}, "bader_charge_e": -0.75, "bader_charges_e": {"C1": -0.65, "H2": -0.03, "H3": -0.04, "H4": -0.03}, "work_function_eV": {"the_layer_alone": 2.36, "with_it": 2.73}, "to_the_nearest_spectators_Å": ["H4–H(l) 1.90", "H2–H(l) 2.10", "H2–H(l) 2.19"], "structure_Å": "C1 0.00 0.00 1.83; H2 0.76 -0.66 2.27; H3 0.08 0.99 2.31; H4 -0.99 -0.41 2.08; Al(s) 0.23 0.22 -0.15; H(l) -2.80 -0.32 2.65; H(l) 0.47 -2.55 3.14; H(l) 2.54 0.60 2.42"}, "notes": ["Some of the clean face's values are from a cell of another width."], "run_times": ["a search for a fragment's layers with the learned potential PET-MAD (300 atoms): 11,188 s on 16 vCPUs (AMD EPYC).", "anneals by molecular dynamics, and relaxations with a learned potential, and not DFT (224 atoms): 118 s on one shared H100.", "relaxations with a learned potential, and not DFT, 2 runs (224 to 228 atoms): 2 s each on one shared H100.", "rev-vdW-DF2 relaxation of a slab in our DFT code, 9 runs (224 to 228 atoms): 191 to 568 s each on 16 vCPUs (AMD EPYC).", "rev-vdW-DF2 single point on a slab in our DFT code, with a search for lower electronic states, 2 runs (224 to 228 atoms): 196 to 388 s each on 32 vCPUs (AMD EPYC, Intel Xeon).", "a search for a fragment's poses with the learned potential PET-MAD (114 atoms): 247 s on 16 vCPUs (Intel Xeon).", "a search for a fragment's poses among spectators with the learned potential PET-MAD (228 atoms): 3,545 s on 16 vCPUs (Intel Xeon).", "r²SCAN+rVV10 single point on a slab in our DFT code, with a search for lower electronic states, 2 runs (224 to 228 atoms): 181 to 382 s each on 32 vCPUs (AMD EPYC, Intel Xeon).", "optB88-vdW single point on a slab in our DFT code, with a search for lower electronic states, 2 runs (224 to 228 atoms): 58 s each on 32 vCPUs (AMD EPYC).", "RPBE single point on a slab in our DFT code, with a search for lower electronic states, 2 runs (224 to 228 atoms): 69 to 131 s each on 32 vCPUs (AMD EPYC, Intel Xeon).", "rev-vdW-DF2 single point on a slab in our DFT code, with a search for lower electronic states (224 atoms): 58 s on 16 vCPUs (AMD EPYC).", "rev-vdW-DF2 force constants of an adsorbate by finite differences in our DFT code (228 atoms): 733 s on 16 vCPUs (AMD EPYC)."]}